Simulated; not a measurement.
{"material": "amorphous Dy₁O₁.₀₉N₀.₂₇ on GaN", "family": "amorphous insulators on GaN and silicon carbide", "design": {"channel": "GaN", "host": "Dy", "guest": null, "share": 0.2, "nitrogen": 0.2}, "what": "one periodic stack of amorphous Dy₁O₁.₀₉N₀.₂₇ and GaN(0001), with two interfaces", "formula": "Dy44Ga120H18N134O54", "method": "Quenched from the melt with the learned potential PET-MAD, and partly relaxed in r²SCAN (our DFT code) with the channel's inner planes held. The barriers use this stack's line-up, HSE06 edges for the channel, and dielectric-dependent PBE0 edges for the vibrating glass. The channel is two mirrored halves, whose backs are capped with hydrogen and face each other across a gap.", "check_against_measurements": {"summary": "Barriers for holes were compared with 18 photoemission values from three groups, mostly of simple oxides on GaN. A change of insulator within one group's values was 0.63 eV off, against 1.03 eV for predicting no change, but among the metal oxides alone it was hardly better than predicting no change. Barriers for electrons failed the same check (1.6 eV off, no better than no change), and oxynitrides, the interface's own dipole and the other properties are unchecked.", "properties": {"barrier for holes": {"bar": "missed, with an error in a change of 0.63 eV, where 0.5 was allowed and predicting no change gives 1.03", "least_change_taken_as_resolved": "0.65 eV"}}, "failed": {"barrier for electrons": "an error in a change of 1.63 eV, against a bar of 0.50 and 1.60 for predicting no change"}}, "known_limit": "Against 12 measured cases on GaN and SiC, ten of this method's conduction edges were within about 0.8 eV, as often high as low. MgO's was about 3 eV too low, and that of an oxide of Al and Ti 1.5 eV too high. So a change in the barrier for electrons between insulators was no better than predicting none. Where our DFT code holds a lanthanide's 4f shell in the core, it uses pslibrary's PAW files with an added f projector. That projector was set by agreement with VASP, so a repeat in VASP isn't wholly independent.", "caveats": ["The learned potential treated Dy as Y. DFT has Dy with its 4f shell in the core, so the edges leave out any 4f levels.", "By our own rule, a cell is partly crystallised if its cations' strongest Bragg peak is over half a perfect crystal's. Glassy ones have 0.15 to 0.4 of it, and some lie between.", "The hybrid's gaps of these glasses can miss those of real films by about 2 eV either way. Silica's is 9.9 eV against a measured 8.9 (Afanas'ev and Stesmans, 2000), and MgO's barriers on GaN are 2.3 eV for holes and 0.1 for electrons, against a measured 1.2 and 2.8 (Supardan and colleagues, 2019)."], "quench_ps": 13.8, "partly_crystallised": false, "strongest_bragg_peak_of_the_cations": 0.489, "barriers_ev": {"electrons": 0.756, "holes": -0.184}, "r2scan_gap_at_one_k_point_ev": 1.255, "largest_force_left_ev_angstrom": 0.334, "structure_from_learned_potential": {"lattice_angstrom": [[9.567, 5.524, 0.0], [-9.567, 5.524, 0.0], [0.0, 0.0, 48.019]], "sites_fractional": [["Ga", 0.9932, 0.5075, 0.5837], ["Ga", 0.1893, 0.8434, 0.5883], ["Ga", 0.9962, 0.9926, 0.5823], ["Ga", 0.1679, 0.3409, 0.5828], ["Ga", 0.3334, 0.6606, 0.5853], ["Ga", 0.3294, 0.1764, 0.584], ["Ga", 0.5158, 0.5047, 0.5821], ["Ga", 0.6592, 0.8495, 0.583], ["Ga", 0.5144, 0.9942, 0.5857], ["Ga", 0.6541, 0.3151, 0.5829], ["Ga", 0.8354, 0.6741, 0.5856], ["Ga", 0.848, 0.1753, 0.585], ["N", 0.1693, 0.6691, 0.5725], ["N", 0.3484, 0.0124, 0.5729], ["N", 0.1591, 0.1665, 0.5704], ["N", 0.3422, 0.5003, 0.5709], ["N", 0.4875, 0.8258, 0.5685], ["N", 0.4993, 0.3317, 0.5693], ["N", 0.6739, 0.6832, 0.5713], ["N", 0.8362, 0.0048, 0.5702], ["N", 0.6747, 0.1615, 0.5707], ["N", 0.8194, 0.4974, 0.5716], ["N", 0.0115, 0.8317, 0.5721], ["N", 0.0034, 0.3451, 0.57], ["Ga", 0.1677, 0.6678, 0.5312], ["Ga", 0.3355, 0.0013, 0.5314], ["Ga", 0.1658, 0.1667, 0.5298], ["Ga", 0.3346, 0.5008, 0.5302], ["Ga", 0.498, 0.8323, 0.5291], ["Ga", 0.4996, 0.3326, 0.5293], ["Ga", 0.6684, 0.6697, 0.5303], ["Ga", 0.8338, 0.001, 0.5298], ["Ga", 0.6675, 0.1652, 0.5301], ["Ga", 0.8311, 0.4997, 0.5305], ["Ga", 0.0022, 0.8324, 0.5309], ["Ga", 0.9999, 0.3346, 0.5299], ["N", 0.0, 0.5, 0.5169], ["N", 0.1667, 0.8333, 0.5169], ["N", 0.0, 0.0, 0.5169], ["N", 0.1667, 0.3333, 0.5169], ["N", 0.3333, 0.6667, 0.5169], ["N", 0.3333, 0.1667, 0.5169], ["N", 0.5, 0.5, 0.5169], ["N", 0.6667, 0.8333, 0.5169], ["N", 0.5, 0.0, 0.5169], ["N", 0.6667, 0.3333, 0.5169], ["N", 0.8333, 0.6667, 0.5169], ["N", 0.8333, 0.1667, 0.5169], ["Ga", 0.0, 0.5, 0.4761], ["Ga", 0.1667, 0.8333, 0.4761], ["Ga", 0.0, 0.0, 0.4761], ["Ga", 0.1667, 0.3333, 0.4761], ["Ga", 0.3333, 0.6667, 0.4761], ["Ga", 0.3333, 0.1667, 0.4761], ["Ga", 0.5, 0.5, 0.4761], ["Ga", 0.6667, 0.8333, 0.4761], ["Ga", 0.5, 0.0, 0.4761], ["Ga", 0.6667, 0.3333, 0.4761], ["Ga", 0.8333, 0.6667, 0.4761], ["Ga", 0.8333, 0.1667, 0.4761], ["N", 0.1667, 0.6667, 0.4628], ["N", 0.3333, 1.0, 0.4628], ["N", 0.1667, 0.1667, 0.4628], ["N", 0.3333, 0.5, 0.4628], ["N", 0.5, 0.8333, 0.4628], ["N", 0.5, 0.3333, 0.4628], ["N", 0.6667, 0.6667, 0.4628], ["N", 0.8333, 1.0, 0.4628], ["N", 0.6667, 0.1667, 0.4628], ["N", 0.8333, 0.5, 0.4628], ["N", 0.0, 0.8333, 0.4628], ["N", 1.0, 0.3333, 0.4628], ["Ga", 0.1667, 0.6667, 0.422], ["Ga", 0.3333, 1.0, 0.422], ["Ga", 0.1667, 0.1667, 0.422], ["Ga", 0.3333, 0.5, 0.422], ["Ga", 0.5, 0.8333, 0.422], ["Ga", 0.5, 0.3333, 0.422], ["Ga", 0.6667, 0.6667, 0.422], ["Ga", 0.8333, 1.0, 0.422], ["Ga", 0.6667, 0.1667, 0.422], ["Ga", 0.8333, 0.5, 0.422], ["Ga", 0.0, 0.8333, 0.422], ["Ga", 1.0, 0.3333, 0.422], ["N", 0.0, 0.5, 0.4087], ["N", 0.1667, 0.8333, 0.4087], ["N", 0.0, 0.0, 0.4087], ["N", 0.1667, 0.3333, 0.4087], ["N", 0.3333, 0.6667, 0.4087], ["N", 0.3333, 0.1667, 0.4087], ["N", 0.5, 0.5, 0.4087], ["N", 0.6667, 0.8333, 0.4087], ["N", 0.5, 0.0, 0.4087], ["N", 0.6667, 0.3333, 0.4087], ["N", 0.8333, 0.6667, 0.4087], ["N", 0.8333, 0.1667, 0.4087], ["Ga", 0.0, 0.5, 0.368], ["Ga", 0.1667, 0.8333, 0.368], ["Ga", 0.0, 0.0, 0.368], ["Ga", 0.1667, 0.3333, 0.368], ["Ga", 0.3333, 0.6667, 0.368], ["Ga", 0.3333, 0.1667, 0.368], ["Ga", 0.5, 0.5, 0.368], ["Ga", 0.6667, 0.8333, 0.368], ["Ga", 0.5, 0.0, 0.368], ["Ga", 0.6667, 0.3333, 0.368], ["Ga", 0.8333, 0.6667, 0.368], ["Ga", 0.8333, 0.1667, 0.368], ["N", 0.1667, 0.6667, 0.3546], ["N", 0.3333, 1.0, 0.3546], ["N", 0.1667, 0.1667, 0.3546], ["N", 0.3333, 0.5, 0.3546], ["N", 0.5, 0.8333, 0.3546], ["N", 0.5, 0.3333, 0.3546], ["N", 0.6667, 0.6667, 0.3546], ["N", 0.8333, 1.0, 0.3546], ["N", 0.6667, 0.1667, 0.3546], ["N", 0.8333, 0.5, 0.3546], ["N", 0.0, 0.8333, 0.3546], ["N", 1.0, 0.3333, 0.3546], ["H", 0.3333, 1.0, 0.3334], ["H", 0.1667, 0.1667, 0.3334], ["H", 0.3333, 0.5, 0.3334], ["H", 0.5, 0.8333, 0.3334], ["H", 0.6667, 0.6667, 0.3334], ["H", 0.6667, 0.1667, 0.3334], ["H", 0.8333, 0.5, 0.3334], ["H", 0.0, 0.8333, 0.3334], ["H", 1.0, 0.3333, 0.3334], ["Ga", 0.0045, 0.5022, 0.0], ["Ga", 0.1759, 0.8581, 0.0008], ["Ga", 0.989, 0.9962, 0.9975], ["Ga", 0.1717, 0.3324, 0.0009], ["Ga", 0.3249, 0.6726, 0.9977], ["Ga", 0.3174, 0.1459, 0.9998], ["Ga", 0.4974, 0.5006, 0.0068], ["Ga", 0.6647, 0.8271, 0.9953], ["Ga", 0.5091, 0.9952, 0.0007], ["Ga", 0.649, 0.3222, 0.0006], ["Ga", 0.8389, 0.6581, 0.9957], ["Ga", 0.8336, 0.1766, 0.0014], ["N", 0.1613, 0.6768, 0.0134], ["N", 0.347, 0.0021, 0.0161], ["N", 0.1584, 0.1593, 0.0132], ["N", 0.3319, 0.5058, 0.0134], ["N", 0.5005, 0.8254, 0.0129], ["N", 0.4835, 0.3249, 0.0132], ["N", 0.672, 0.6634, 0.0118], ["N", 0.8266, 0.0006, 0.0119], ["N", 0.664, 0.1666, 0.0148], ["N", 0.8267, 0.4888, 0.0121], ["N", 0.9953, 0.8337, 0.0119], ["N", 0.0073, 0.3372, 0.0138], ["Ga", 0.1663, 0.6684, 0.0538], ["Ga", 0.3353, 0.9998, 0.0554], ["Ga", 0.165, 0.1649, 0.0539], ["Ga", 0.3316, 0.5014, 0.0546], ["Ga", 0.5004, 0.832, 0.0533], ["Ga", 0.4979, 0.3306, 0.0547], ["Ga", 0.6701, 0.6693, 0.0536], ["Ga", 0.8323, 0.9996, 0.053], ["Ga", 0.6659, 0.1661, 0.0547], ["Ga", 0.8328, 0.499, 0.0532], ["Ga", 0.9991, 0.8333, 0.0532], ["Ga", 0.0008, 0.334, 0.0543], ["N", 0.0, 0.5, 0.0674], ["N", 0.1667, 0.8333, 0.0674], ["N", 0.0, 0.0, 0.0674], ["N", 0.1667, 0.3333, 0.0674], ["N", 0.3333, 0.6667, 0.0674], ["N", 0.3333, 0.1667, 0.0674], ["N", 0.5, 0.5, 0.0674], ["N", 0.6667, 0.8333, 0.0674], ["N", 0.5, 0.0, 0.0674], ["N", 0.6667, 0.3333, 0.0674], ["N", 0.8333, 0.6667, 0.0674], ["N", 0.8333, 0.1667, 0.0674], ["Ga", 0.0, 0.5, 0.1082], ["Ga", 0.1667, 0.8333, 0.1082], ["Ga", 0.0, 0.0, 0.1082], ["Ga", 0.1667, 0.3333, 0.1082], ["Ga", 0.3333, 0.6667, 0.1082], ["Ga", 0.3333, 0.1667, 0.1082], ["Ga", 0.5, 0.5, 0.1082], ["Ga", 0.6667, 0.8333, 0.1082], ["Ga", 0.5, 0.0, 0.1082], ["Ga", 0.6667, 0.3333, 0.1082], ["Ga", 0.8333, 0.6667, 0.1082], ["Ga", 0.8333, 0.1667, 0.1082], ["N", 0.1667, 0.6667, 0.1215], ["N", 0.3333, 1.0, 0.1215], ["N", 0.1667, 0.1667, 0.1215], ["N", 0.3333, 0.5, 0.1215], ["N", 0.5, 0.8333, 0.1215], ["N", 0.5, 0.3333, 0.1215], ["N", 0.6667, 0.6667, 0.1215], ["N", 0.8333, 1.0, 0.1215], ["N", 0.6667, 0.1667, 0.1215], ["N", 0.8333, 0.5, 0.1215], ["N", 0.0, 0.8333, 0.1215], ["N", 1.0, 0.3333, 0.1215], ["Ga", 0.1667, 0.6667, 0.1623], ["Ga", 0.3333, 1.0, 0.1623], ["Ga", 0.1667, 0.1667, 0.1623], ["Ga", 0.3333, 0.5, 0.1623], ["Ga", 0.5, 0.8333, 0.1623], ["Ga", 0.5, 0.3333, 0.1623], ["Ga", 0.6667, 0.6667, 0.1623], ["Ga", 0.8333, 1.0, 0.1623], ["Ga", 0.6667, 0.1667, 0.1623], ["Ga", 0.8333, 0.5, 0.1623], ["Ga", 0.0, 0.8333, 0.1623], ["Ga", 1.0, 0.3333, 0.1623], ["N", 0.0, 0.5, 0.1756], ["N", 0.1667, 0.8333, 0.1756], ["N", 0.0, 0.0, 0.1756], ["N", 0.1667, 0.3333, 0.1756], ["N", 0.3333, 0.6667, 0.1756], ["N", 0.3333, 0.1667, 0.1756], ["N", 0.5, 0.5, 0.1756], ["N", 0.6667, 0.8333, 0.1756], ["N", 0.5, 0.0, 0.1756], ["N", 0.6667, 0.3333, 0.1756], ["N", 0.8333, 0.6667, 0.1756], ["N", 0.8333, 0.1667, 0.1756], ["Ga", 0.0, 0.5, 0.2163], ["Ga", 0.1667, 0.8333, 0.2163], ["Ga", 0.0, 0.0, 0.2163], ["Ga", 0.1667, 0.3333, 0.2163], ["Ga", 0.3333, 0.6667, 0.2163], ["Ga", 0.3333, 0.1667, 0.2163], ["Ga", 0.5, 0.5, 0.2163], ["Ga", 0.6667, 0.8333, 0.2163], ["Ga", 0.5, 0.0, 0.2163], ["Ga", 0.6667, 0.3333, 0.2163], ["Ga", 0.8333, 0.6667, 0.2163], ["Ga", 0.8333, 0.1667, 0.2163], ["N", 0.1667, 0.6667, 0.2297], ["N", 0.3333, 1.0, 0.2297], ["N", 0.1667, 0.1667, 0.2297], ["N", 0.3333, 0.5, 0.2297], ["N", 0.5, 0.8333, 0.2297], ["N", 0.5, 0.3333, 0.2297], ["N", 0.6667, 0.6667, 0.2297], ["N", 0.8333, 1.0, 0.2297], ["N", 0.6667, 0.1667, 0.2297], ["N", 0.8333, 0.5, 0.2297], ["N", 0.0, 0.8333, 0.2297], ["N", 1.0, 0.3333, 0.2297], ["H", 0.3333, 1.0, 0.2509], ["H", 0.1667, 0.1667, 0.2509], ["H", 0.3333, 0.5, 0.2509], ["H", 0.5, 0.8333, 0.2509], ["H", 0.6667, 0.6667, 0.2509], ["H", 0.6667, 0.1667, 0.2509], ["H", 0.8333, 0.5, 0.2509], ["H", 0.0, 0.8333, 0.2509], ["H", 1.0, 0.3333, 0.2509], ["Dy", 0.4122, 0.1698, 0.8286], ["O", 0.8362, 0.0151, 0.668], ["O", 0.96, 0.0036, 0.9577], ["O", 0.9699, 0.9636, 0.621], ["O", 0.7084, 0.2588, 0.9057], ["Dy", 0.6453, 0.292, 0.7037], ["Dy", 0.7964, 0.2866, 0.8203], ["O", 0.0193, 0.4971, 0.9613], ["O", 0.8262, 0.2202, 0.9643], ["O", 0.2686, 0.6763, 0.7984], ["N", 0.7312, 0.9259, 0.8023], ["O", 0.4571, 0.1181, 0.8699], ["Dy", 0.6323, 0.5484, 0.8201], ["O", 0.1337, 0.474, 0.8557], ["O", 0.8637, 0.7042, 0.8311], ["Dy", 0.8035, 0.0557, 0.9388], ["Dy", 0.0321, 0.4341, 0.649], ["N", 0.737, 0.8433, 0.7269], ["O", 0.0168, 0.236, 0.9151], ["O", 0.5069, 0.025, 0.6702], ["O", 0.318, 0.8832, 0.9129], ["O", 0.3476, 0.6464, 0.6241], ["Dy", 0.5545, 0.3349, 0.8893], ["Dy", 0.2713, 0.5478, 0.7051], ["N", 0.8739, 0.6404, 0.9573], ["Dy", 0.0796, 0.1628, 0.6419], ["O", 0.8287, 0.4281, 0.8557], ["Dy", 0.9249, 0.075, 0.8202], ["O", 0.4665, 0.842, 0.8573], ["O", 0.6498, 0.149, 0.7344], ["O", 0.2064, 0.367, 0.6749], ["Dy", 0.4342, 0.0928, 0.9424], ["Dy", 0.908, 0.6427, 0.8723], ["Dy", 0.7153, 0.1251, 0.6485], ["O", 0.4214, 0.476, 0.7204], ["Dy", 0.1676, 0.0155, 0.7559], ["O", 0.0181, 0.8365, 0.9075], ["Dy", 0.2507, 0.4908, 0.8176], ["O", 0.8265, 0.1626, 0.8529], ["O", 0.6354, 0.5999, 0.7748], ["Dy", 0.6133, 0.0495, 0.8731], ["N", 0.2473, 0.8819, 0.6275], ["Dy", 0.9404, 0.9681, 0.7019], ["N", 0.9665, 0.2703, 0.7986], ["O", 0.1506, 0.6264, 0.6763], ["Dy", 0.9528, 0.3454, 0.8818], ["O", 0.7493, 0.5054, 0.7196], ["O", 0.5428, 0.3191, 0.7933], ["Dy", 0.9746, 0.6188, 0.7089], ["Dy", 0.0669, 0.3037, 0.7581], ["Dy", 0.5515, 0.6948, 0.876], ["N", 0.6221, 0.9266, 0.6185], ["Dy", 0.2576, 0.741, 0.7566], ["O", 0.2649, 0.3782, 0.7797], ["Dy", 0.1555, 0.1525, 0.9386], ["O", 0.3017, 0.2173, 0.6208], ["O", 0.8989, 0.747, 0.6847], ["N", 0.6722, 0.8197, 0.9563], ["O", 0.8317, 0.6907, 0.625], ["O", 0.1824, 0.0489, 0.8429], ["Dy", 0.2836, 0.2423, 0.7023], ["O", 0.0073, 0.9538, 0.7888], ["Dy", 0.094, 0.86, 0.819], ["Dy", 0.4546, 0.404, 0.7623], ["Dy", 0.724, 0.8196, 0.6417], ["O", 0.3834, 0.7632, 0.7151], ["Dy", 0.1084, 0.7273, 0.9409], ["O", 0.3408, 0.188, 0.9121], ["Dy", 0.3834, 0.1201, 0.6482], ["O", 0.49, 0.3105, 0.6759], ["O", 0.6176, 0.2534, 0.6211], ["O", 0.5097, 0.3731, 0.8492], ["Dy", 0.8083, 0.3946, 0.9448], ["O", 0.2915, 0.9948, 0.7905], ["N", 0.2361, 0.0146, 0.9664], ["O", 0.3898, 0.1905, 0.74], ["O", 0.9015, 0.2147, 0.6228], ["N", 0.0888, 0.1395, 0.7313], ["Dy", 0.4771, 0.8005, 0.9359], ["O", 0.5368, 0.9953, 0.9618], ["Dy", 0.3624, 0.8039, 0.6531], ["N", 0.8181, 0.3579, 0.6715], ["Dy", 0.1872, 0.4788, 0.9366], ["O", 0.5794, 0.1072, 0.8159], ["Dy", 0.3851, 0.4756, 0.6414], ["O", 0.1334, 0.7818, 0.8582], ["N", 0.2878, 0.6784, 0.96], ["Dy", 0.2511, 0.6809, 0.8765], ["Dy", 0.8111, 0.7592, 0.9322], ["O", 0.4772, 0.9021, 0.7651], ["N", 0.3719, 0.615, 0.904], ["O", 0.5615, 0.5017, 0.6193], ["O", 0.9553, 0.5253, 0.621], ["Dy", 0.788, 0.8215, 0.7723], ["Dy", 0.6467, 0.6307, 0.7077], ["O", 0.1019, 0.7973, 0.7393], ["Dy", 0.7356, 0.4628, 0.6399], ["N", 0.4813, 0.6203, 0.8304], ["Dy", 0.5062, 0.8368, 0.8116], ["O", 0.1185, 0.5168, 0.7366], ["O", 0.6645, 0.9256, 0.9017], ["O", 0.2181, 0.3344, 0.9631], ["O", 0.5995, 0.2978, 0.9624], ["N", 0.1598, 0.0543, 0.6717], ["O", 0.1718, 0.3708, 0.6208], ["Dy", 0.2238, 0.9785, 0.8849], ["O", 0.0436, 0.5599, 0.9057], ["Dy", 0.5132, 0.1188, 0.7706], ["Dy", 0.5895, 0.9299, 0.7255], ["Dy", 0.0433, 0.8388, 0.6464], ["O", 0.7023, 0.6034, 0.8934], ["O", 0.5516, 0.6636, 0.6689]]}, "structure_after_r2scan": {"lattice_angstrom": [[9.567, 5.524, 0.0], [-9.567, 5.524, 0.0], [0.0, 0.0, 48.019]], "sites_fractional": [["Ga", 0.9961, 0.5048, 0.584], ["Ga", 0.1865, 0.8416, 0.5877], ["Ga", 0.9999, 0.9929, 0.5827], ["Ga", 0.166, 0.3367, 0.5835], ["Ga", 0.333, 0.6589, 0.5861], ["Ga", 0.3316, 0.1821, 0.5845], ["Ga", 0.52, 0.5105, 0.5832], ["Ga", 0.6643, 0.8467, 0.5862], ["Ga", 0.501, 0.9993, 0.5796], ["Ga", 0.6568, 0.3193, 0.5837], ["Ga", 0.839, 0.6729, 0.5846], ["Ga", 0.8474, 0.174, 0.5858], ["N", 0.1706, 0.668, 0.5722], ["N", 0.3403, 0.0144, 0.5714], ["N", 0.1614, 0.1671, 0.5704], ["N", 0.342, 0.4988, 0.5715], ["N", 0.4923, 0.8289, 0.5703], ["N", 0.5025, 0.3368, 0.5701], ["N", 0.6774, 0.6839, 0.571], ["N", 0.8371, 0.0041, 0.5712], ["N", 0.6737, 0.1625, 0.571], ["N", 0.8237, 0.4964, 0.5715], ["N", 0.0124, 0.8315, 0.5711], ["N", 0.003, 0.3421, 0.5704], ["Ga", 0.1676, 0.6674, 0.5312], ["Ga", 0.3326, 0.0016, 0.5303], ["Ga", 0.1658, 0.1668, 0.53], ["Ga", 0.3345, 0.5, 0.5306], ["Ga", 0.4989, 0.8313, 0.5298], ["Ga", 0.5, 0.3336, 0.5299], ["Ga", 0.6688, 0.6698, 0.5305], ["Ga", 0.8333, 0.0006, 0.5307], ["Ga", 0.6689, 0.1668, 0.5299], ["Ga", 0.8319, 0.4999, 0.5306], ["Ga", 0.0019, 0.8324, 0.5306], ["Ga", 0.0001, 0.3344, 0.5302], ["N", 0.0, 0.5, 0.5169], ["N", 0.1667, 0.8333, 0.5169], ["N", 0.0, 0.0, 0.5169], ["N", 0.1667, 0.3333, 0.5169], ["N", 0.3333, 0.6667, 0.5169], ["N", 0.3333, 0.1667, 0.5169], ["N", 0.5, 0.5, 0.5169], ["N", 0.6667, 0.8333, 0.5169], ["N", 0.5, 0.0, 0.5169], ["N", 0.6667, 0.3333, 0.5169], ["N", 0.8333, 0.6667, 0.5169], ["N", 0.8333, 0.1667, 0.5169], ["Ga", 0.0, 0.5, 0.4761], ["Ga", 0.1667, 0.8333, 0.4761], ["Ga", 0.0, 0.0, 0.4761], ["Ga", 0.1667, 0.3333, 0.4761], ["Ga", 0.3333, 0.6667, 0.4761], ["Ga", 0.3333, 0.1667, 0.4761], ["Ga", 0.5, 0.5, 0.4761], ["Ga", 0.6667, 0.8333, 0.4761], ["Ga", 0.5, 0.0, 0.4761], ["Ga", 0.6667, 0.3333, 0.4761], ["Ga", 0.8333, 0.6667, 0.4761], ["Ga", 0.8333, 0.1667, 0.4761], ["N", 0.1667, 0.6667, 0.4628], ["N", 0.3333, 1.0, 0.4628], ["N", 0.1667, 0.1667, 0.4628], ["N", 0.3333, 0.5, 0.4628], ["N", 0.5, 0.8333, 0.4628], ["N", 0.5, 0.3333, 0.4628], ["N", 0.6667, 0.6667, 0.4628], ["N", 0.8333, 1.0, 0.4628], ["N", 0.6667, 0.1667, 0.4628], ["N", 0.8333, 0.5, 0.4628], ["N", 0.0, 0.8333, 0.4628], ["N", 1.0, 0.3333, 0.4628], ["Ga", 0.1667, 0.6667, 0.422], ["Ga", 0.3333, 1.0, 0.422], ["Ga", 0.1667, 0.1667, 0.422], ["Ga", 0.3333, 0.5, 0.422], ["Ga", 0.5, 0.8333, 0.422], ["Ga", 0.5, 0.3333, 0.422], ["Ga", 0.6667, 0.6667, 0.422], ["Ga", 0.8333, 1.0, 0.422], ["Ga", 0.6667, 0.1667, 0.422], ["Ga", 0.8333, 0.5, 0.422], ["Ga", 0.0, 0.8333, 0.422], ["Ga", 1.0, 0.3333, 0.422], ["N", 0.0, 0.5, 0.4087], ["N", 0.1667, 0.8333, 0.4087], ["N", 0.0, 0.0, 0.4087], ["N", 0.1667, 0.3333, 0.4087], ["N", 0.3333, 0.6667, 0.4087], ["N", 0.3333, 0.1667, 0.4087], ["N", 0.5, 0.5, 0.4087], ["N", 0.6667, 0.8333, 0.4087], ["N", 0.5, 0.0, 0.4087], ["N", 0.6667, 0.3333, 0.4087], ["N", 0.8333, 0.6667, 0.4087], ["N", 0.8333, 0.1667, 0.4087], ["Ga", 0.0, 0.5, 0.368], ["Ga", 0.1667, 0.8333, 0.368], ["Ga", 0.0, 0.0, 0.368], ["Ga", 0.1667, 0.3333, 0.368], ["Ga", 0.3333, 0.6667, 0.368], ["Ga", 0.3333, 0.1667, 0.368], ["Ga", 0.5, 0.5, 0.368], ["Ga", 0.6667, 0.8333, 0.368], ["Ga", 0.5, 0.0, 0.368], ["Ga", 0.6667, 0.3333, 0.368], ["Ga", 0.8333, 0.6667, 0.368], ["Ga", 0.8333, 0.1667, 0.368], ["N", 0.1667, 0.6667, 0.3546], ["N", 0.3333, 1.0, 0.3546], ["N", 0.1667, 0.1667, 0.3546], ["N", 0.3333, 0.5, 0.3546], ["N", 0.5, 0.8333, 0.3546], ["N", 0.5, 0.3333, 0.3546], ["N", 0.6667, 0.6667, 0.3546], ["N", 0.8333, 1.0, 0.3546], ["N", 0.6667, 0.1667, 0.3546], ["N", 0.8333, 0.5, 0.3546], ["N", 0.0, 0.8333, 0.3546], ["N", 1.0, 0.3333, 0.3546], ["H", 0.3333, 1.0, 0.3334], ["H", 0.1667, 0.1667, 0.3334], ["H", 0.3333, 0.5, 0.3334], ["H", 0.5, 0.8333, 0.3334], ["H", 0.6667, 0.6667, 0.3334], ["H", 0.6667, 0.1667, 0.3334], ["H", 0.8333, 0.5, 0.3334], ["H", 0.0, 0.8333, 0.3334], ["H", 1.0, 0.3333, 0.3334], ["Ga", 0.0045, 0.5017, 0.9997], ["Ga", 0.1754, 0.8589, 0.0006], ["Ga", 0.989, 0.9952, 0.9974], ["Ga", 0.1712, 0.3315, 0.0009], ["Ga", 0.3252, 0.6712, 0.9979], ["Ga", 0.3175, 0.1461, 0.0002], ["Ga", 0.4974, 0.5002, 0.0063], ["Ga", 0.6646, 0.8264, 0.9952], ["Ga", 0.5089, 0.9945, 0.0011], ["Ga", 0.6496, 0.3219, 0.0002], ["Ga", 0.8384, 0.6568, 0.9959], ["Ga", 0.8329, 0.1753, 0.001], ["N", 0.161, 0.6769, 0.013], ["N", 0.3469, 0.0016, 0.0162], ["N", 0.1581, 0.1589, 0.0133], ["N", 0.3316, 0.504, 0.0135], ["N", 0.5005, 0.8248, 0.0131], ["N", 0.4847, 0.3251, 0.013], ["N", 0.6718, 0.6626, 0.0119], ["N", 0.8273, 0.0008, 0.0118], ["N", 0.6646, 0.1668, 0.0147], ["N", 0.8268, 0.4875, 0.0122], ["N", 0.9951, 0.8334, 0.012], ["N", 0.0068, 0.3365, 0.0135], ["Ga", 0.166, 0.6686, 0.0535], ["Ga", 0.3353, 0.9996, 0.0554], ["Ga", 0.1647, 0.1648, 0.0539], ["Ga", 0.3317, 0.5013, 0.0545], ["Ga", 0.5005, 0.8319, 0.0533], ["Ga", 0.498, 0.3307, 0.0545], ["Ga", 0.67, 0.6691, 0.0534], ["Ga", 0.8323, 0.9997, 0.0528], ["Ga", 0.666, 0.1662, 0.0545], ["Ga", 0.8328, 0.4988, 0.0531], ["Ga", 0.999, 0.8334, 0.0531], ["Ga", 0.0006, 0.3338, 0.054], ["N", 0.0, 0.5, 0.0674], ["N", 0.1667, 0.8333, 0.0674], ["N", 0.0, 0.0, 0.0674], ["N", 0.1667, 0.3333, 0.0674], ["N", 0.3333, 0.6667, 0.0674], ["N", 0.3333, 0.1667, 0.0674], ["N", 0.5, 0.5, 0.0674], ["N", 0.6667, 0.8333, 0.0674], ["N", 0.5, 0.0, 0.0674], ["N", 0.6667, 0.3333, 0.0674], ["N", 0.8333, 0.6667, 0.0674], ["N", 0.8333, 0.1667, 0.0674], ["Ga", 0.0, 0.5, 0.1082], ["Ga", 0.1667, 0.8333, 0.1082], ["Ga", 0.0, 0.0, 0.1082], ["Ga", 0.1667, 0.3333, 0.1082], ["Ga", 0.3333, 0.6667, 0.1082], ["Ga", 0.3333, 0.1667, 0.1082], ["Ga", 0.5, 0.5, 0.1082], ["Ga", 0.6667, 0.8333, 0.1082], ["Ga", 0.5, 0.0, 0.1082], ["Ga", 0.6667, 0.3333, 0.1082], ["Ga", 0.8333, 0.6667, 0.1082], ["Ga", 0.8333, 0.1667, 0.1082], ["N", 0.1667, 0.6667, 0.1215], ["N", 0.3333, 1.0, 0.1215], ["N", 0.1667, 0.1667, 0.1215], ["N", 0.3333, 0.5, 0.1215], ["N", 0.5, 0.8333, 0.1215], ["N", 0.5, 0.3333, 0.1215], ["N", 0.6667, 0.6667, 0.1215], ["N", 0.8333, 1.0, 0.1215], ["N", 0.6667, 0.1667, 0.1215], ["N", 0.8333, 0.5, 0.1215], ["N", 0.0, 0.8333, 0.1215], ["N", 1.0, 0.3333, 0.1215], ["Ga", 0.1667, 0.6667, 0.1623], ["Ga", 0.3333, 1.0, 0.1623], ["Ga", 0.1667, 0.1667, 0.1623], ["Ga", 0.3333, 0.5, 0.1623], ["Ga", 0.5, 0.8333, 0.1623], ["Ga", 0.5, 0.3333, 0.1623], ["Ga", 0.6667, 0.6667, 0.1623], ["Ga", 0.8333, 1.0, 0.1623], ["Ga", 0.6667, 0.1667, 0.1623], ["Ga", 0.8333, 0.5, 0.1623], ["Ga", 0.0, 0.8333, 0.1623], ["Ga", 1.0, 0.3333, 0.1623], ["N", 0.0, 0.5, 0.1756], ["N", 0.1667, 0.8333, 0.1756], ["N", 0.0, 0.0, 0.1756], ["N", 0.1667, 0.3333, 0.1756], ["N", 0.3333, 0.6667, 0.1756], ["N", 0.3333, 0.1667, 0.1756], ["N", 0.5, 0.5, 0.1756], ["N", 0.6667, 0.8333, 0.1756], ["N", 0.5, 0.0, 0.1756], ["N", 0.6667, 0.3333, 0.1756], ["N", 0.8333, 0.6667, 0.1756], ["N", 0.8333, 0.1667, 0.1756], ["Ga", 0.0, 0.5, 0.2163], ["Ga", 0.1667, 0.8333, 0.2163], ["Ga", 0.0, 0.0, 0.2163], ["Ga", 0.1667, 0.3333, 0.2163], ["Ga", 0.3333, 0.6667, 0.2163], ["Ga", 0.3333, 0.1667, 0.2163], ["Ga", 0.5, 0.5, 0.2163], ["Ga", 0.6667, 0.8333, 0.2163], ["Ga", 0.5, 0.0, 0.2163], ["Ga", 0.6667, 0.3333, 0.2163], ["Ga", 0.8333, 0.6667, 0.2163], ["Ga", 0.8333, 0.1667, 0.2163], ["N", 0.1667, 0.6667, 0.2297], ["N", 0.3333, 1.0, 0.2297], ["N", 0.1667, 0.1667, 0.2297], ["N", 0.3333, 0.5, 0.2297], ["N", 0.5, 0.8333, 0.2297], ["N", 0.5, 0.3333, 0.2297], ["N", 0.6667, 0.6667, 0.2297], ["N", 0.8333, 1.0, 0.2297], ["N", 0.6667, 0.1667, 0.2297], ["N", 0.8333, 0.5, 0.2297], ["N", 0.0, 0.8333, 0.2297], ["N", 1.0, 0.3333, 0.2297], ["H", 0.3333, 1.0, 0.2509], ["H", 0.1667, 0.1667, 0.2509], ["H", 0.3333, 0.5, 0.2509], ["H", 0.5, 0.8333, 0.2509], ["H", 0.6667, 0.6667, 0.2509], ["H", 0.6667, 0.1667, 0.2509], ["H", 0.8333, 0.5, 0.2509], ["H", 0.0, 0.8333, 0.2509], ["H", 1.0, 0.3333, 0.2509], ["Dy", 0.4177, 0.1551, 0.8303], ["O", 0.8592, 0.0011, 0.67], ["O", 0.9594, 0.9989, 0.9575], ["O", 0.9988, 0.9649, 0.6206], ["O", 0.721, 0.2677, 0.9039], ["Dy", 0.6545, 0.2713, 0.7047], ["Dy", 0.789, 0.2834, 0.8177], ["O", 0.0189, 0.4941, 0.9612], ["O", 0.8239, 0.2141, 0.9637], ["O", 0.2769, 0.6441, 0.7978], ["N", 0.7217, 0.9019, 0.7959], ["O", 0.4579, 0.1081, 0.8726], ["Dy", 0.6426, 0.5415, 0.8239], ["O", 0.1409, 0.4608, 0.8562], ["O", 0.8689, 0.7064, 0.8332], ["Dy", 0.8035, 0.0504, 0.9377], ["Dy", 0.0433, 0.4283, 0.6509], ["N", 0.7468, 0.808, 0.729], ["O", 0.0123, 0.2268, 0.9151], ["O", 0.5101, 0.012, 0.6663], ["O", 0.3159, 0.879, 0.9157], ["O", 0.3335, 0.6253, 0.6243], ["Dy", 0.5515, 0.3256, 0.891], ["Dy", 0.2988, 0.5439, 0.7047], ["N", 0.8726, 0.637, 0.9578], ["Dy", 0.0724, 0.1442, 0.646], ["O", 0.8432, 0.4304, 0.8529], ["Dy", 0.909, 0.0648, 0.8153], ["O", 0.4661, 0.8285, 0.8578], ["O", 0.6439, 0.1186, 0.7352], ["O", 0.2144, 0.3498, 0.6764], ["Dy", 0.4277, 0.0861, 0.9431], ["Dy", 0.9128, 0.6362, 0.8733], ["Dy", 0.7182, 0.0626, 0.6505], ["O", 0.4199, 0.4511, 0.7251], ["Dy", 0.1702, 0.9985, 0.7577], ["O", 0.018, 0.8251, 0.9084], ["Dy", 0.2664, 0.4714, 0.82], ["O", 0.8293, 0.1581, 0.85], ["O", 0.6367, 0.5746, 0.7791], ["Dy", 0.6143, 0.042, 0.8697], ["N", 0.2543, 0.877, 0.6259], ["Dy", 0.9473, 0.9393, 0.7038], ["N", 0.9449, 0.2525, 0.7934], ["O", 0.1697, 0.6214, 0.6767], ["Dy", 0.9507, 0.3354, 0.8799], ["O", 0.7453, 0.4781, 0.723], ["O", 0.5696, 0.3, 0.7953], ["Dy", 0.9622, 0.5865, 0.7067], ["Dy", 0.0865, 0.2939, 0.7585], ["Dy", 0.556, 0.6937, 0.8781], ["N", 0.6346, 0.8773, 0.6241], ["Dy", 0.2537, 0.7142, 0.7567], ["O", 0.2688, 0.3372, 0.7848], ["Dy", 0.1522, 0.1522, 0.9379], ["O", 0.3193, 0.2286, 0.6219], ["O", 0.8839, 0.712, 0.6823], ["N", 0.6709, 0.8163, 0.9562], ["O", 0.8464, 0.6813, 0.6236], ["O", 0.1919, 0.046, 0.8455], ["Dy", 0.2877, 0.2234, 0.7041], ["O", 0.0108, 0.948, 0.7905], ["Dy", 0.0981, 0.8621, 0.8214], ["Dy", 0.4612, 0.3788, 0.7657], ["Dy", 0.7013, 0.7439, 0.6447], ["O", 0.4049, 0.7521, 0.7206], ["Dy", 0.1054, 0.7178, 0.9405], ["O", 0.3386, 0.1835, 0.9128], ["Dy", 0.4003, 0.1188, 0.6476], ["O", 0.4953, 0.2874, 0.6793], ["O", 0.6164, 0.2639, 0.6214], ["O", 0.5141, 0.359, 0.8501], ["Dy", 0.8089, 0.3879, 0.9438], ["O", 0.2945, 0.9908, 0.7937], ["N", 0.2342, 0.0151, 0.9674], ["O", 0.3925, 0.1703, 0.7429], ["O", 0.8858, 0.201, 0.6241], ["N", 0.0931, 0.1189, 0.732], ["Dy", 0.4744, 0.8006, 0.936], ["O", 0.5331, 0.9923, 0.9626], ["Dy", 0.3594, 0.7904, 0.6522], ["N", 0.8502, 0.3885, 0.677], ["Dy", 0.189, 0.4771, 0.9361], ["O", 0.578, 0.0831, 0.8205], ["Dy", 0.3714, 0.45, 0.6407], ["O", 0.1371, 0.7759, 0.8597], ["N", 0.2886, 0.6723, 0.9603], ["Dy", 0.2519, 0.6681, 0.8754], ["Dy", 0.8117, 0.7542, 0.9323], ["O", 0.4637, 0.8825, 0.7698], ["N", 0.3729, 0.6124, 0.905], ["O", 0.5736, 0.5318, 0.6213], ["O", 0.9625, 0.5106, 0.6218], ["Dy", 0.7995, 0.7891, 0.7736], ["Dy", 0.6416, 0.5974, 0.7105], ["O", 0.0987, 0.779, 0.741], ["Dy", 0.76, 0.4587, 0.6415], ["N", 0.4883, 0.6089, 0.8339], ["Dy", 0.5039, 0.8132, 0.8121], ["O", 0.1412, 0.4994, 0.7365], ["O", 0.6659, 0.9236, 0.9008], ["O", 0.2154, 0.3315, 0.9631], ["O", 0.6012, 0.2952, 0.9619], ["N", 0.1628, 0.0349, 0.673], ["O", 0.1579, 0.3467, 0.6218], ["Dy", 0.2243, 0.9706, 0.8865], ["O", 0.0462, 0.5534, 0.9052], ["Dy", 0.5119, 0.0998, 0.772], ["Dy", 0.6061, 0.9041, 0.7368], ["Dy", 0.0532, 0.835, 0.6462], ["O", 0.7036, 0.5948, 0.894], ["O", 0.5225, 0.6194, 0.6737]]}, "definitions": "The barrier for holes is the channel's valence edge less the insulator's, and that for electrons is the insulator's conduction edge less the channel's. By our own rule, the glass's valence edge passes over one filled level for every 20 anions, which in oxides usually puts it 0.2 to 0.7 eV under the highest, and with nitrogen can put it further. Its conduction edge passes over up to as many empty levels that are spread over fewer than ten atoms.", "run_times": ["r²SCAN and HSE06 on the channel's crystal in our DFT code (4 atoms): 11 s on 16 vCPUs (Intel Xeon).", "melt, quench and vibrations of the glass with PET-MAD, 6 runs (97 atoms): 1,680 to 1,815 s each on 4 vCPUs (AMD EPYC).", "r²SCAN relaxation of the glass in our DFT code, 6 runs (97 atoms): 115 to 648 s each on 16 vCPUs (AMD EPYC, Intel Xeon).", "levels of the glass in our DFT code, once with HSE06 and twice with dielectric-dependent PBE0, 6 runs (97 atoms): 254 to 353 s each on 16 vCPUs (AMD EPYC).", "melt and quench of the insulator on the channel with PET-MAD, 10 runs (280 atoms): 1,324 to 10,022 s each on 16 vCPUs (AMD EPYC, Intel Xeon).", "r²SCAN relaxation of the stack in our DFT code, 10 runs (370 atoms): 465 to 1,111 s each on 16 vCPUs (AMD EPYC, Intel Xeon)."]}